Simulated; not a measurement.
{"formula": "Ag2MgZr2F14", "space_group": "C2/m", "property": "infrared spectrum", "method": {"name": "r²SCAN, from the harmonic vibrations at Γ and the Born charges, with those charges from Berry phases, and with the electronic permittivity in HSE06", "program": "dft", "known_error": "In our tests of r²SCAN on 200 measured infrared and Raman lines of 41 crystals, half of the frequencies were within 1.6% and nine in ten within 7%, soft ones worst, but no intensity was compared with a measurement; none of those tests was on a magnet."}, "notes": ["In our tests HSE06's electronic permittivity was 5% below the measured one in MnO, and 7 to 25% below PBEsol+U's in four oxides.", "By symmetry, the optical modes are 14Ag + 10Bg, seen in Raman spectra alone; and 12Au + 18Bu, seen in infrared spectra alone.", "Only a few kinds of bond are examined in naming a mode's motion, so it may also stretch others.", "The magnetic order has less symmetry than the atoms, and the modes are averaged over its domains, so any splitting that it causes is left out.", "The lines are at their harmonic, transverse frequencies. Stability away from Γ wasn't calculated. Intensities are areas, averaged over directions and for a mole of the formula as it's written. A relative one has the largest as 100, and is null where symmetry forbids the line. Brackets give the direction of the field that is absorbed. Only the main shares of the kinetic energy are given.", "The remaining notes are on the crystal's structure and ground state.", "r²SCAN can choose the wrong magnetic order, or give one to a crystal that really has none."], "caution": "Some of these results are doubtful; see the notes after them.", "structure": {"cell": {"a": 8.971, "b": 6.626, "c": 9.157, "beta": 91.02}, "sites": [["Ag", "4i", 0.1921, 0, 0.3872], ["Mg", "2a", 0, 0, 0], ["Zr", "4i", 0.3899, 0, 0.7965], ["F", "2b", 0, 0.5, 0], ["F", "2c", 0, 0, 0.5], ["F", "4i", 0.1892, 0, 0.8889], ["F", "4i", 0.4026, 0, 0.2863], ["F", "8j", 0.0848, 0.2019, 0.1396], ["F", "8j", 0.1855, 0.3198, 0.3779]], "relaxed_in": "r²SCAN", "starting_structure": "a guess, made by putting other elements into another crystal's structure, and relaxing or resizing it with learned potentials"}, "values": {"infrared_active_lines": 30, "strongest_line_cm-1": 463, "its_intensity_km_per_mol": 1117, "total_intensity_km_per_mol": 8044, "highest_polar_longitudinal_frequency_cm-1": 677, "lines": [{"frequency_cm-1": 34, "symmetry": "Bg", "relative_intensity": null, "raman_active": true, "kinetic_energy": "F 94%"}, {"frequency_cm-1": 41, "symmetry": "Au (∥ b)", "relative_intensity": 0, "raman_active": false, "kinetic_energy": "F 99%"}, {"frequency_cm-1": 42, "symmetry": "Bu (⊥ b)", "relative_intensity": 0, "raman_active": false, "kinetic_energy": "F 99%"}, {"frequency_cm-1": 70, "symmetry": "Bg", "relative_intensity": null, "raman_active": true, "kinetic_energy": "F 82%"}, {"frequency_cm-1": 72, "symmetry": "Ag", "relative_intensity": null, "raman_active": true, "kinetic_energy": "F 50%, Ag 50%"}, {"frequency_cm-1": 74, "symmetry": "Bu (⊥ b)", "relative_intensity": 5, "raman_active": false, "kinetic_energy": "F 52%, Ag 39%"}, {"frequency_cm-1": 76, "symmetry": "Ag", "relative_intensity": null, "raman_active": true, "kinetic_energy": "F 60%, Ag 34%"}, {"frequency_cm-1": 87, "symmetry": "Au (∥ b)", "relative_intensity": 2, "raman_active": false, "kinetic_energy": "F 77%, Ag 17%"}, {"frequency_cm-1": 100, "symmetry": "Bg", "relative_intensity": null, "raman_active": true, "kinetic_energy": "F 58%, Ag 32%"}, {"frequency_cm-1": 102, "symmetry": "Au (∥ b)", "relative_intensity": 0, "raman_active": false, "kinetic_energy": "F 98%"}, {"frequency_cm-1": 103, "symmetry": "Ag", "relative_intensity": null, "raman_active": true, "kinetic_energy": "F 64%, Ag 20%, Zr 16%"}, {"frequency_cm-1": 113, "symmetry": "Bu (⊥ b)", "relative_intensity": 2, "raman_active": false, "kinetic_energy": "F 86%"}, {"frequency_cm-1": 135, "symmetry": "Bu (⊥ b)", "relative_intensity": 8, "raman_active": false, "kinetic_energy": "F 71%, Ag 28%"}, {"frequency_cm-1": 152, "symmetry": "Ag", "relative_intensity": null, "raman_active": true, "kinetic_energy": "F 71%, Zr 16%"}, {"frequency_cm-1": 152, "symmetry": "Au (∥ b)", "relative_intensity": 3, "raman_active": false, "kinetic_energy": "F 89%"}, {"frequency_cm-1": 152, "symmetry": "Bg", "relative_intensity": null, "raman_active": true, "kinetic_energy": "F 87%"}, {"frequency_cm-1": 158, "symmetry": "Bu (⊥ b)", "relative_intensity": 4, "raman_active": false, "kinetic_energy": "F 62%, Ag 28%"}, {"frequency_cm-1": 165, "symmetry": "Bu (⊥ b)", "relative_intensity": 8, "raman_active": false, "kinetic_energy": "F 74%"}, {"frequency_cm-1": 182, "symmetry": "Au (∥ b)", "relative_intensity": 11, "raman_active": false, "kinetic_energy": "F 89%"}, {"frequency_cm-1": 198, "symmetry": "Bg", "relative_intensity": null, "raman_active": true, "kinetic_energy": "F 67%, Zr 33%"}, {"frequency_cm-1": 203, "symmetry": "Ag", "relative_intensity": null, "raman_active": true, "kinetic_energy": "F 51%, Zr 40%"}, {"frequency_cm-1": 207, "symmetry": "Bu (⊥ b)", "relative_intensity": 12, "raman_active": false, "kinetic_energy": "F 89%"}, {"frequency_cm-1": 211, "symmetry": "Ag", "relative_intensity": null, "raman_active": true, "kinetic_energy": "F 87%"}, {"frequency_cm-1": 214, "symmetry": "Au (∥ b)", "relative_intensity": 7, "raman_active": false, "kinetic_energy": "F 69%"}, {"frequency_cm-1": 228, "symmetry": "Ag", "relative_intensity": null, "raman_active": true, "kinetic_energy": "F 61%, Ag 33%"}, {"frequency_cm-1": 229, "symmetry": "Au (∥ b)", "relative_intensity": 13, "raman_active": false, "kinetic_energy": "F 75%"}, {"frequency_cm-1": 239, "symmetry": "Bu (⊥ b)", "relative_intensity": 18, "raman_active": false, "kinetic_energy": "F 63%, Zr 30%"}, {"frequency_cm-1": 245, "symmetry": "Bg", "relative_intensity": null, "raman_active": true, "kinetic_energy": "F 96%"}, {"frequency_cm-1": 251, "symmetry": "Ag", "relative_intensity": null, "raman_active": true, "kinetic_energy": "Zr 41%, Ag 33%, F 26%"}, {"frequency_cm-1": 252, "symmetry": "Bu (⊥ b)", "relative_intensity": 24, "raman_active": false, "kinetic_energy": "F 52%, Zr 34%"}, {"frequency_cm-1": 276, "symmetry": "Bg", "relative_intensity": null, "raman_active": true, "kinetic_energy": "F 51%, Ag 25%, Zr 24%"}, {"frequency_cm-1": 299, "symmetry": "Au (∥ b)", "relative_intensity": 2, "raman_active": false, "kinetic_energy": "F 94%"}, {"frequency_cm-1": 329, "symmetry": "Ag", "relative_intensity": null, "raman_active": true, "kinetic_energy": "F 80%, Zr 19%"}, {"frequency_cm-1": 341, "symmetry": "Bu (⊥ b)", "relative_intensity": 76, "raman_active": false, "kinetic_energy": "F 56%, Mg 34%"}, {"frequency_cm-1": 341, "symmetry": "Bg", "relative_intensity": null, "raman_active": true, "kinetic_energy": "F 86%"}, {"frequency_cm-1": 350, "symmetry": "Bu (⊥ b)", "relative_intensity": 21, "raman_active": false, "kinetic_energy": "Mg 81%", "motion": "stretches Mg–F"}, {"frequency_cm-1": 355, "symmetry": "Au (∥ b)", "relative_intensity": 26, "raman_active": false, "kinetic_energy": "Mg 46%, F 29%"}, {"frequency_cm-1": 381, "symmetry": "Au (∥ b)", "relative_intensity": 67, "raman_active": false, "kinetic_energy": "F 59%, Mg 20%"}, {"frequency_cm-1": 386, "symmetry": "Bu (⊥ b)", "relative_intensity": 11, "raman_active": false, "kinetic_energy": "F 62%, Mg 36%"}, {"frequency_cm-1": 395, "symmetry": "Bg", "relative_intensity": null, "raman_active": true, "kinetic_energy": "F 96%", "motion": "stretches Zr–F"}, {"frequency_cm-1": 395, "symmetry": "Au (∥ b)", "relative_intensity": 0, "raman_active": false, "kinetic_energy": "F 100%"}, {"frequency_cm-1": 399, "symmetry": "Ag", "relative_intensity": null, "raman_active": true, "kinetic_energy": "F 85%"}, {"frequency_cm-1": 428, "symmetry": "Bu (⊥ b)", "relative_intensity": 30, "raman_active": false, "kinetic_energy": "F 95%", "motion": "stretches Zr–F"}, {"frequency_cm-1": 447, "symmetry": "Bg", "relative_intensity": null, "raman_active": true, "kinetic_energy": "F 82%, Zr 18%", "motion": "stretches Zr–F"}, {"frequency_cm-1": 457, "symmetry": "Ag", "relative_intensity": null, "raman_active": true, "kinetic_energy": "F 86%", "motion": "stretches Zr–F"}, {"frequency_cm-1": 462, "symmetry": "Bu (⊥ b)", "relative_intensity": 97, "raman_active": false, "kinetic_energy": "F 89%", "motion": "stretches Zr–F"}, {"frequency_cm-1": 463, "symmetry": "Au (∥ b)", "relative_intensity": 100, "raman_active": false, "kinetic_energy": "F 83%", "motion": "stretches Zr–F and Mg–F"}, {"frequency_cm-1": 476, "symmetry": "Ag", "relative_intensity": null, "raman_active": true, "kinetic_energy": "F 98%", "motion": "stretches Zr–F"}, {"frequency_cm-1": 479, "symmetry": "Bu (⊥ b)", "relative_intensity": 38, "raman_active": false, "kinetic_energy": "F 91%", "motion": "stretches Zr–F and Mg–F"}, {"frequency_cm-1": 525, "symmetry": "Bu (⊥ b)", "relative_intensity": 68, "raman_active": false, "kinetic_energy": "F 90%", "motion": "stretches Zr–F"}, {"frequency_cm-1": 532, "symmetry": "Bu (⊥ b)", "relative_intensity": 51, "raman_active": false, "kinetic_energy": "F 89%"}, {"frequency_cm-1": 576, "symmetry": "Ag", "relative_intensity": null, "raman_active": true, "kinetic_energy": "F 82%, Zr 18%", "motion": "stretches Zr–F"}, {"frequency_cm-1": 611, "symmetry": "Ag", "relative_intensity": null, "raman_active": true, "kinetic_energy": "F 99%", "motion": "stretches Zr–F"}, {"frequency_cm-1": 633, "symmetry": "Bu (⊥ b)", "relative_intensity": 15, "raman_active": false, "kinetic_energy": "F 94%", "motion": "stretches Zr–F"}]}, "ground_state": {"method": "r²SCAN", "program": "dft", "energy_above_hull_meV_per_atom": 3, "magnetic_order": "antiferromagnetic"}, "notes_on_the_results": {"notes": ["The second strongest line, at 462 cm⁻¹, is 97% as strong as the strongest, so a small error could make them change places.", "The Born charges, as means over directions and each element's atoms, are 2.13 for Ag, 2.49 for Mg, 5.20 for Zr and −1.23 for F. A line's dipole needn't follow from the mean Born charges, since their principal values run from 1.56 to 2.75 for Ag and from −3.63 to 0.25 for F.", "The remaining notes are on the crystal's structure and ground state.", "Without a U, the gap in r²SCAN of a compound with moments on an open d shell can be several times too narrow."]}, "run_times": {"this_property": ["r²SCAN finite-difference Γ-point phonons with their ground state (38 atoms, 48 k-points, spin-polarised): 22 min on 16 vCPUs (AMD EPYC).", "r²SCAN single point with Berry-phase polarisation, 58 runs (38 atoms, 112 k-points, spin-polarised): 36 s to 5.9 min each on 16 vCPUs, summing to 2.3 h.", "HSE06 single point (38 atoms, 16 k-points, spin-polarised): 2.3 min on 16 vCPUs (Intel Xeon).", "HSE06 DFPT permittivity and Born charges with their ground state (38 atoms, 16 k-points, further k-points of its own for the field's response, spin-polarised): 25 min on 32 vCPUs (Intel Xeon).", "Together these used 57 vCPU-hours."]}}